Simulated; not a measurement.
{"formula": "Pb3V2O8", "space_group": "R-3m", "property": "orbital make-up of the electronic states", "method": {"name": "r²SCAN, with Löwdin's projections of the states", "program": "our DFT code", "known_error": "In our tests on 61 crystals, our DFT code and VASP agreed within 0.05 eV on a centre and 1 point on a share nine times in ten, but another choice of orbitals often changes a share by 10 to 60% of itself, and typically moves a centre by 0.1 eV, or by 0.3 for an early metal's d and 0.7 for a metal's p."}, "notes": ["Our DFT code projects the states on free atoms' orbitals, made orthogonal by Löwdin's method, and our own script averages over energy, so counts and shares are approximate.", "A shell's centre is the mean energy of the middle 80% of its filled states, over all its element's atoms, and its marks are the means around their 10% and 90% points. Its count includes its share of the bonds, so a formally empty shell has one too.", "What a shell has below the lowest energy that is counted, as in the 2s bands of N, O and F, is left out, so its count can be short.", "Energies are from the valence-band top, and states are counted down to −12 eV, or −17 for Pb 6s. A shell may have gaps between its marks, so its centre is a mean and needn't be a level. Weight in a distant band can pull a mark far out, and the centre too.", "The shares of the highest filled and the lowest empty state are means over any states that are degenerate with them. Those within 0.3 eV can differ, since a flatter band nearby can outweigh that state.", "The rest of the states lies in shells that aren't named, such as most elements' outer s, or in no orbital, as between the atoms. Most metals' empty p shells aren't projected on, so their neighbours' counts and shares take in part of that weight.", "These states are calculated without spin–orbit coupling, which would split Pb 6p.", "The remaining notes are on the crystal's structure and ground state.", "A real form can lie above another if it is made at high pressure or temperature. DFT can also misrank two forms, as r²SCAN puts rutile above anatase, and hcp Co above bcc.", "In our tests on thirteen oxides of pentavalent V, the gap in r²SCAN was from 13% narrower than the measured one to 30% wider, and more often wider.", "With spin–orbit coupling a gap in r²SCAN is usually too narrow, so it needn't be nearer the real one than the gap without."], "caution": "The crystal's structure or ground state is in some doubt; see the notes after the results.", "values": {"filled_shells": {"Pb 6s": {"electrons_per_atom": 1.9, "centre_eV": -5.41, "lower_mark_eV": -7.2, "upper_mark_eV": -0.7}, "Pb 6p": {"electrons_per_atom": 0.8, "centre_eV": -3.37, "lower_mark_eV": -4.8, "upper_mark_eV": -1.6}, "V 3d": {"electrons_per_atom": 3.0, "centre_eV": -3.14, "lower_mark_eV": -4.4, "upper_mark_eV": -1.7}, "O 2p": {"electrons_per_atom": 4.8, "centre_eV": -2.19, "lower_mark_eV": -4.2, "upper_mark_eV": -0.7}}, "shares_within_0.3_eV_of_the_valence_band_top_percent": {"O 2p": 76, "Pb 6s": 18, "V 3d": 3, "Pb 6p": 1, "the rest": 2}, "shares_within_0.3_eV_of_the_conduction_band_bottom_percent": {"V 3d": 56, "Pb 6p": 26, "O 2p": 13, "Pb 6s": 1, "the rest": 4}, "shares_of_the_highest_filled_state_percent": {"O 2p": 77, "Pb 6s": 18, "V 3d": 3, "the rest": 2}, "shares_of_the_lowest_empty_state_percent": {"V 3d": 69, "Pb 6p": 21, "O 2p": 9, "the rest": 1}}, "structure": {"cell": {"a": 5.7, "c": 20.129}, "sites": [["Pb", "3a", 0, 0, 0], ["Pb", "6c", 0, 0, 0.2015], ["V", "6c", 0, 0, 0.4047], ["O", "6c", 0, 0, 0.3208], ["O", "18h", 0.1643, 0.8357, 0.5669]], "relaxed_in": "r²SCAN", "starting_structure": "a calculated one from the Materials Project"}, "ground_state": {"method": "r²SCAN", "program": "our DFT code", "energy_above_hull_meV_per_atom": 22, "magnetic_order": "none"}, "notes_on_the_results": {"notes": ["The remaining notes are on the crystal's structure and ground state.", "The crystal lies 22 meV per atom above another structure of this formula, one from the Materials Project in space group P2_1/c."]}, "run_times": {"this_property": ["Our DFT code, r²SCAN single point with density of states (13 atoms, 6×6×6 k-mesh, 12×12×12 k-mesh for the density of states): 26 s on 16 vCPUs (AMD EPYC)."]}}